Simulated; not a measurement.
{"formula": "Ba2PuO5", "space_group": "C2/c", "property": "effective masses", "method": {"name": "r²SCAN without spin–orbit coupling or phonons, as the bare bands' conductivity masses, averaged over each edge's carriers at 300 K", "program": "The DFT code and BoltzTraP2 26.3.1"}, "notes": ["A carrier's mass is the harmonic mean over directions.", "The distance to the next band is the least at one k-point, among the states within 0.1 eV of the edge.", "The masses are averaged over magnetic domains.", "The moments are held in their order, which a real crystal may have lost at 300 K. Another order, even of nearly the same energy, can halve or double a heavy mass.", "Values are capped at 50 mₑ. A heavier mass is only rough, and the interpolation's noise can make it far too light.", "In reality an actinide's 5f bands are much changed by spin–orbit coupling and by correlation, which are left out, so the figures for any edge that is made of them are only a rough guide.", "The remaining notes are on the crystal's structure and ground state.", "A partly filled 5f shell has several states in r²SCAN, and a calculation can end in one that is up to 0.1 eV per atom above the lowest, with another gap and another ranking of the magnetic orders.", "r²SCAN puts the filled 5f levels of plutonium too high and the empty ones too low, so the real gap may be much wider than r²SCAN's, as it was by 1.5 to 2 eV in our tests of three dioxides.", "With spin–orbit coupling a gap in r²SCAN is usually too narrow, so it needn't be nearer the real one than the gap without.", "r²SCAN can choose the wrong magnetic order, or give one to a crystal that really has none."], "caution": "Some of these results are doubtful; see the notes after them.", "values": {"electron_mass_mₑ": 8.2, "electron_masses_by_direction_mₑ": {"along c": 2.8, "normal to the bc plane": "over 50", "along b": "over 50"}, "electron_density_of_states_mass_mₑ": 11, "effective_density_of_conduction_states_at_300_K_per_cm3": 8.7e+20, "distance_to_the_next_conduction_band_of_its_spin_eV": 0.13, "hole_mass_mₑ": 9.3, "hole_masses_by_direction_mₑ": {"along c": 3.6, "normal to the bc plane": 27, "along b": "over 50"}, "hole_density_of_states_mass_mₑ": 8.6, "effective_density_of_valence_states_at_300_K_per_cm3": 6.3e+20, "distance_to_the_next_valence_band_of_its_spin_eV": 0.1}, "structure": {"cell": {"a": 12.137, "b": 5.948, "c": 8.446, "beta": 109.61}, "sites": [["Ba", "8f", 0.1657, 0.4623, 0.3308], ["Pu", "4a", 0, 0, 0], ["O", "4e", 0, 0.1168, 0.25], ["O", "8f", 0.128, 0.2153, 0.032], ["O", "8f", 0.1294, 0.2367, 0.5933]], "relaxed_in": "r²SCAN", "starting_structure": "a calculated one from the Alexandria database"}, "ground_state": {"method": "r²SCAN", "program": "dft", "energy_above_hull_meV_per_atom": 0, "magnetic_order": "antiferromagnetic", "kind_of_order_is_decided_in_this_method": false}, "notes_on_the_results": {"notes": ["Electrons: 2.76 mₑ along c, 370 normal to the bc plane and 620 along b, with a harmonic mean of 8.19. Their density-of-states mass, with all bands and valleys, is 10.6 mₑ. At the edge's own wavevector, the next band of its spin lies 0.25 eV higher. Among the states within 0.1 eV of the edge, that vertical distance falls to about 0.13 eV.", "Holes: 3.64 mₑ along c, 27.4 normal to the bc plane and 100 along b, with a harmonic mean of 9.33. Their density-of-states mass, with all bands and valleys, is 8.59 mₑ. At the edge's own wavevector, the next band of its spin lies 0.28 eV lower. Among the states within 0.1 eV of the edge, that vertical distance falls to about 0.10 eV.", "The gap of these bands, 0.91 eV, is well under HSE06's, 2.70, so their edges may be other states than the real ones, or have other shapes.", "The magnetic cell is twice as large as the crystal's primitive cell. That folds the bands, so the next band can be the same one, brought from another wavevector.", "The remaining notes are on the crystal's structure and ground state.", "The ground state's moments on plutonium are the spins alone, without the orbital moments that spin–orbit coupling brings. The real moments on plutonium, and their order, may be quite different, or they may vanish.", "The magnetic order is undecided, since the lowest states are too close to rank with confidence.", "The gap depends on the order: in r²SCAN and on the same k-points, another state, with a net moment of 2.0 μB per formula unit, has a gap that is 0.10 eV narrower.", "The ground state's band edges weren't searched for again with spin–orbit coupling, so its gap with that may be too wide."], "on_the_method": {"known_error": "We have no test on magnets or on bands as narrow as its electrons' and holes', whose masses depend strongly on the functional, and whose real carriers often hop as small polarons."}}, "run_times": {"this_property": ["r²SCAN single point with band energies, 5 runs (32 atoms, 120 k-points, spin-polarised): from 4.0 min (bands at 143 k-points) to 8.7 min (bands at 320 k-points) on 16 vCPUs, summing to 32 min.", "BoltzTraP2, band interpolation and Boltzmann transport (32 atoms, 12 bands, 453 irreducible k-points): 7 s on 4 vCPUs (AMD EPYC).", "Together these used 8.4 vCPU-hours."]}}